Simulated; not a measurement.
{"formula": "SrCaMnS3", "space_group": "Pnma", "property": "orbital make-up of the electronic states", "method": {"name": "r²SCAN, with Löwdin's projections of the states", "program": "our DFT code", "known_error": "In our tests on 61 crystals, our DFT code and VASP agreed within 0.05 eV on a centre and 1 point on a share nine times in ten, but another choice of orbitals often changes a share by 10 to 60% of itself, and typically moves a centre by 0.1 eV, or by 0.3 for an early metal's d and 0.7 for a metal's p."}, "notes": ["Our DFT code projects the states on free atoms' orbitals, made orthogonal by Löwdin's method, and our own script averages over energy, so counts and shares are approximate.", "A shell's centre is the mean energy of the middle 80% of its filled states, over all its element's atoms, and its marks are the means around their 10% and 90% points. Its count includes its share of the bonds, so a formally empty shell has one too.", "Energies are from the valence-band top, and states are counted down to −12 eV, or −17 for S 3p. A shell may have gaps between its marks, so its centre is a mean and needn't be a level. Weight in a distant band can pull a mark far out, and the centre too.", "The shares of the highest filled and the lowest empty state are means over any states that are degenerate with them. Those within 0.3 eV can differ, since a flatter band nearby can outweigh that state.", "The rest of the states lies in shells that aren't named, such as most elements' outer s, or in no orbital, as between the atoms. Most metals' empty p shells aren't projected on, so their neighbours' counts and shares take in part of that weight.", "The empty d shells of Sr and Ca are projected on for the shares, and not for the counts.", "The d shells of Sr and Ca are wide enough to take in part of the neighbours' states, so their weight in the filled states can be too high.", "The remaining notes are on the crystal's structure and ground state.", "r²SCAN can choose the wrong magnetic order, or give one to a crystal that really has none."], "caution": "The crystal's structure or ground state is in some doubt; see the notes after the results.", "structure": {"cell": {"a": 8.343, "b": 3.991, "c": 16.493}, "sites": [["Sr", "4c", 0.2309, 0.25, 0.0409], ["Ca", "4c", 0.0807, 0.25, 0.7801], ["Mn", "4c", 0.1196, 0.25, 0.3663], ["S", "4c", 0.0205, 0.25, 0.6002], ["S", "4c", 0.1799, 0.25, 0.2264], ["S", "4c", 0.3796, 0.25, 0.4211]], "relaxed_in": "r²SCAN", "starting_structure": "a calculated one from the Open Quantum Materials Database"}, "values": {"filled_shells": {"Mn 3d": {"electrons_per_atom": 5.4, "centre_eV": -2.38, "lower_mark_eV": -3.8, "upper_mark_eV": -0.5}, "S 3p": {"electrons_per_atom": 5.3, "centre_eV": -2.42, "lower_mark_eV": -3.9, "upper_mark_eV": -0.8}}, "shares_within_0.3_eV_of_the_valence_band_top_percent": {"S 3p": 60, "Mn 3d": 31, "Sr 4d": 4, "Ca 3d": 2, "the rest": 4}, "shares_within_0.3_eV_of_the_conduction_band_bottom_percent": {"Mn 3d": 41, "Sr 4d": 25, "Ca 3d": 17, "S 3p": 4, "the rest": 13}, "shares_of_the_highest_filled_state_percent": {"S 3p": 66, "Mn 3d": 27, "Sr 4d": 2, "Ca 3d": 1, "the rest": 3}, "shares_of_the_lowest_empty_state_percent": {"Ca 3d": 33, "Sr 4d": 28, "Mn 3d": 25, "S 3p": 3, "the rest": 11}}, "ground_state": {"method": "r²SCAN", "program": "our DFT code", "energy_above_hull_meV_per_atom": 63, "magnetic_order": "antiferromagnetic"}, "notes_on_the_results": {"notes": ["The remaining notes are on the crystal's structure and ground state.", "Without a U, the gap in r²SCAN of a compound with moments on an open d shell can be several times too narrow."]}, "run_times": {"this_property": ["Our DFT code, r²SCAN single point with density of states, 2 runs (48 atoms, 36 k-points, 196-point k-mesh for the density of states, spin-polarised): 4.3 to 5.5 min each on 16 vCPUs (AMD EPYC).", "Of these, the runs added for the analysis of the shells (methods run: r²SCAN) used 70 vCPU-minutes.", "Of these, the runs added for the analysis of the band edges (methods run: r²SCAN) used 88 vCPU-minutes.", "A calculation may also rest on runs that weren't added for it."]}}